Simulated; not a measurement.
{"formula": "NaGdF4", "space_group": "I4_1/amd", "property": "magnetic ordering temperature, exchange couplings and magnons", "method": {"name": "r²SCAN fit to collinear orders' energies, with a classical Monte Carlo", "program": "The DFT code and UppASD 6.0.2", "known_error": "Our tests had too few crystals with such spins to give its error."}, "notes": ["These values belong to the calculated collinear order, which may well not be the real one, and another order would have others.", "The couplings are from the energies of collinear orders, with the relaxed crystal held. 12 runs were made, in cells of up to 24 atoms. The k-meshes have 30 to 75 points.", "The remaining notes are on the crystal's structure and ground state.", "The gap of a halide in r²SCAN is typically 25 to 35% too narrow, by our tests.", "r²SCAN can choose the wrong magnetic order, or give one to a crystal that really has none."], "caution": "The crystal's structure or ground state is in some doubt; see the notes after the results.", "values": {"curie_temperature_K": null}, "structure": {"origin_choice": 2, "cell": {"a": 5.468, "c": 10.881}, "sites": [["Na", "4a", 0, 0.75, 0.125], ["Gd", "4b", 0, 0.25, 0.375], ["F", "16f", 0.2645, 0, 0]], "relaxed_in": "r²SCAN", "starting_structure": "a calculated one from the Open Quantum Materials Database"}, "ground_state": {"method": "r²SCAN", "program": "dft", "energy_above_hull_meV_per_atom": 25, "magnetic_order": "ferromagnetic", "kind_of_order_is_decided_in_this_method": false}, "notes_on_the_results": {"notes": ["They are fitted to E = −Σ J e·e over pairs of unit vectors, so a positive J favours parallel spins. There are 5 couplings, out to 7.7 Å, which take in those of longer bonds. The fit misses the energies by 0.00 meV per spin, where those energies span 0.02 meV per spin. The spins are Gd 7.0 μB, by the orders' net moments.", "No coupling reaches 0.01 meV, so its spins are as good as free, and there are no values.", "The remaining notes are on the crystal's structure and ground state.", "The crystal lies 25 meV per atom above another structure of this formula, one from the Materials Project in space group P1.", "The magnetic order is undecided, since the lowest states are too close to rank with confidence.", "The gap depends on the order: in r²SCAN and on the same k-points, another state, with opposed spins and no net moment, has a gap that is 0.18 eV wider."]}, "run_times": {"this_property": ["r²SCAN single point, 11 runs (spin-polarised): from 15 s (12 atoms, 75 k-points) to 67 s (24 atoms, 36 k-points) on 4 vCPUs (Intel Xeon), summing to 6.7 min.", "r²SCAN single point (24 atoms, 36 k-points, spin-polarised): 11 s on 16 vCPUs (Intel Xeon).", "Together these used 30 vCPU-minutes."]}}